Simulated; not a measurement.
{"title": "Selective deposition: Ru(tmm)(CO)₃ [tricarbonyl(trimethylenemethane)ruthenium] on a layer of the inhibitor SiMe₃(NMe₂) [(dimethylamino)trimethylsilane] on bare Mo(110)", "layer": {"each_molecule_binds_by": "SiMe₃(NMe₂) → SiC₅H₁₄N* + ½ H₂", "molecules_in_the_full_cell": 3, "molecules_per_nm2": 2.0, "note": "The layer is taken as given here, whether or not it would form and last at a process's temperature."}, "notation": "A star marks what is bound to the surface, and an inhibitor's group is written as its formula in square brackets.", "series": [{"series": "Selective deposition: Ru(tmm)(CO)₃ [tricarbonyl(trimethylenemethane)ruthenium] on a layer of SiMe₃(NMe₂) [(dimethylamino)trimethylsilane] on each surface", "what_changes": "the surface"}, {"series": "Selective deposition: each precursor on a layer of SiMe₃(NMe₂) [(dimethylamino)trimethylsilane] on bare Mo(110)", "what_changes": "the precursor"}, {"series": "Selective deposition: Ru(tmm)(CO)₃ [tricarbonyl(trimethylenemethane)ruthenium] on a layer of each inhibitor on bare Mo(110)", "what_changes": "the inhibitor"}], "method": {"slab": "The slab was cut from the bulk crystal, with 4 atomic layers. The lowest 2 are held at the bulk's places. Its pattern was then repeated in a wider cell. Learned potentials proposed the layer's packing. For this record DFT relaxed all but the 44 held atoms of the slab's 151 (Mo₈₈Si₃C₁₅H₄₂N₃), in a periodic cell of 12.96 by 13.34 Å at 117° (1.54 nm²) that is 27.5 Å high. Those atoms and that height are the full layer's.", "dft": "Plane-wave PAW DFT, with a cutoff of 540 eV (around which the plane waves fade out), a 2×2 mesh of k-points shifted from Γ by 0.5 and 0.5 of a step, Gaussian smearing of 0.2 eV and a dipole correction. Each gas is one molecule in a box, at the same cutoff. Structures were converged on r²SCAN+rVV10's own forces, to 0.05 eV/Å, or at worst 0.1, unless a doubt says otherwise, by our optimiser, in which a learned potential only chooses the next point. Each energy is then a single point with a search for lower electronic states, magnetic ones included. The values in optB88-vdW and rev-vdW-DF2 are such single points on r²SCAN+rVV10's structures, and not those methods' own minima or saddles.", "search": "The structures were proposed by the potential PET-MAD (PET-MAD-S 1.6, learned from r²SCAN without spin), with D3(BJ) added. For binding, the whole precursor was dropped on the layer from up to 32 starts, and the lowest were briefly annealed with the layer. A reaction's own start counts as bound too, unless the potential's way in to it has a hump that would hinder it. A lower start behind such a hump is noted, or listed as a reaction if it binds by over 1.8 eV. Each search's energies count from the lowest, in DFT, of a few forms of the layer alone, among them any lower one that it had itself made. These reactions were searched, unless a note says otherwise: the sort that is fastest on the clean face and up to two others, at the roomiest places that the layer leaves, and the likeliest of a few sorts of attack on the inhibitor. For each, the precursor was lowered into the layer from up to 32 starts, held with its bonds half made, and annealed. The lowest structures were climbed to saddles, or scanned along those bonds. Where the top was low, the precursor was also drawn back out by stages, to look for a higher point on its way in. DFT then converged the best path's top and its products, but didn't follow the path between them. A saddle has a negative curvature in DFT along the reacting bonds, and may have soft unstable motions besides. Where none was reached, the top is a structure that springs held, without the springs' energy, which can lie above or below the true saddle. Where the way in has a top too, the values are for the one whose free energy at 500 K is estimated to be higher, and each rate takes whichever is higher by its own method and temperature. A second learned potential also annealed some of the best structures, and its structure is used where DFT found that clearly lower. A lower pose or path, or another reaction altogether, may exist.", "warnings": "The optimiser's points go through the program's interface for dynamics, which can warn of a trajectory's energy whenever the search jumps to an unrelated structure. A real change of electronic state at a given structure shows against its single point, and is then listed as a doubt.", "states": "All of these are r²SCAN+rVV10's, unless a key names another method. An atom's number is its place in the cell, and a bonded neighbour is any atom within about 1.3 times the sum of the covalent radii, which at a saddle can be a mere contact. Energies count from the surface before the step, with any arriving gas far away. The dipole is the whole cell's, and is positive where its positive end is on top. The room above a site is the mean distance to the inhibitors' nearest heavy atom from points 1.5, 3 and 4.5 Å above it, each counted up to 6 Å. Positions are those of the precursor and the atoms that hold it, with the vacuum along +z.", "rates": "Rates are by transition-state theory, from each named method's energies on r²SCAN+rVV10's structures, with a value for each temperature. The spread is the range of the methods' logarithms. rev-vdW-DF2 and optB88-vdW are close kin, so their agreement shows little. Gases are ideal, with their translation, rigid rotation, symmetry number and spin. Estimated vibrations come from a rule of ours, which turns a gas's rigid motions into soft vibrations and is fitted to calculated ones, so their prefactors are only typical ones. On 919 calculated states, most of them outside that fit, it misses the free energy's thermal part by 12% on average (about 13-fold in a rate at 280 °C), and by far more with bulky ligands, so it's shifted to match a like calculated state where there is one. For a bulky precursor that is bonded or reacting on an insulator's layer, that shift instead comes from fits of ours to how tightly its structure is held, made on about 4,000 calculated states. With each face left out in turn, they miss those states' thermal part by 5% on average (about threefold in a rate at 250 °C). They're less sure in the most crowded states, and at a top that is no saddle. On a conductor's layer the same fits are used, and are less sure, since they were made on insulators. They're corrected there by half of their mean miss on the clean face, for that precursor or else for others. Every site is taken to cover 0.2 nm², to match the calculated one, to ignore its neighbours and to trap each molecule that strikes it while it's empty. Desorption follows from that by detailed balance. “At once” marks a constant over kT/h, about 10¹³ s⁻¹, where this theory fails and no spread is given. A reaction's rate is how fast an unreacted site is converted for good, if that were its only reaction. A product can fall back until its by-product leaves, or until a further step uses it up, which is assumed to take a second. Only the time that a site spends unreacted is counted, so a rate can exceed that step's. An H atom that splits off an arriving molecule on a metal is assumed not to return. The rate includes the wait for a molecule, so it can't exceed the collisions, and methods that all reach that limit may still differ on the barrier. Tunnelling, other conformers and a weakly bound molecule's free gliding are left out, so the spread isn't the whole error. These are single steps on an ideal face, and not rates of growth. An unbonded top on the way in has a loose molecule's estimate, plus 0.14 eV at 500 K, which is the mean excess of six such tops' own vibrations on oxides."}, "known_errors": ["This method's transition states missed our check against measurements: r²SCAN+rVV10 put 18 of 19, mostly of small molecules on silicon and metals, lower against the gas than experiments do, and was off by 0.38 eV on average (76% of their mean size, or 3.7 decades in a rate at 250 °C), and rev-vdW-DF2 by 0.30 eV (59%). A second check judged r²SCAN+rVV10's mean errors by pass marks that we fixed beforehand. Its measurements are mostly of small molecules, and its desorptions mostly of weakly bound ones, near 200 K. The 55 free-energy barriers to desorption from metals were 22% off, mostly too high, which passes, but is no better than guessing one value for all (rev-vdW-DF2 was 30% off, mostly too low, and misses). Without Au and Ag r²SCAN+rVV10's error is 32%, which would miss. The 31 on bare oxides and graphite were 18% off, which passes (rev-vdW-DF2 was 29% off, and misses). The 20 prefactors of desorption were 1.5 decades off, mostly too high, which only just passes, but is no better than guessing one value for all. The 16 free-energy barriers to a first reaction on metals were 26% off, mostly too low, which misses (rev-vdW-DF2 was 26% off, mostly too low, and misses). The 14 free-energy barriers to a layer's decomposition on metals were 51% off, mostly too high, which misses, and is no better than guessing one value for all (rev-vdW-DF2 was 50% off, and misses). The worst was four times too high, in a perfect layer that left its fragments no free site, and 3 more layers gave no value. The 10 chances that a precursor reacts at a collision were 4.2 decades off, too high in 8, which misses, and is no better than guessing one value for all (rev-vdW-DF2 was 4.0 decades off, too high in 8, and misses). About half of those references are our estimates from the dose that saturates a face, whereas the calculation is for its best site. The 12 chances that H₂ or CH₄ reacts at a collision with a metal were 1.6 decades off, too high in 12, which passes (rev-vdW-DF2 was 1.0 decades off, too high in 10, and passes). The 43 full layers' densities were 27% off, which misses. On metals the outcome was right for 42 of 43 molecules that react on heating, and 18 of 27 that leave whole, which misses. Another 5 of its slowest cases hadn't ended. No rate was checked for a precursor of Mo, Ru or Hf, on a native oxide, or for any precursor on a layer.", "The layer is one packing in a small periodic cell, on an ideal slab, and a missing molecule repeats in every cell. A real layer has a range of gaps, and boundaries and dirt, and can spread aside to make room. A co-reactant can also change it, as by hydrolysing a silane's remaining ligands. So these numbers don't say whether a real film grows. No barrier in a layer has been checked against a measurement.", "Forty cases on layers were searched again, from another seed and with twice the effort. In r²SCAN+rVV10, 76 bound states moved by 0.06 eV on average (5% of the binding), and three were lower by 0.2 to 0.9 eV. 126 reactions' tops moved by 0.15 eV (13% of their mean distance from the gas's level): 12 were lower by 0.2 to 1.3 eV, and 14 higher by 0.2 to 1.0. So the fastest rate at 250 °C moved over a hundredfold on 17 of 75 faces. Both searches share their potentials and their rules for sites, and can miss the same path.", "Outside the rates, energies are electronic ones, extrapolated to no smearing, with no zero-point, thermal or entropy terms and no spin–orbit coupling. They hold for this slab and coverage, and the slab's size wasn't varied for this case.", "These are calculated steps on ideal slabs, and no forecast of whether or where a film grows, even where the methods agree. A rule that we built on such steps called 22 of 50 published cases of selective deposition rightly (44%), where always saying “no selectivity” gets 25."], "on_the_full_layer": {"the_layer_alone": {"room_above_the_roomiest_site_Å": 2.6, "work_function_eV": 2.84, "dipole_e_Å": 1.72}, "binding": {"doubts": ["Some of these results are doubtful; see the notes after them."], "value": {"quantity": "adsorption energy of the whole precursor, which is negative where it binds", "eV": {"r²SCAN+rVV10": -0.34, "optB88-vdW": -0.41, "rev-vdW-DF2": -0.23}, "agreement": "The slab's 3 methods with dispersion agree on the sign, and span 0.18 eV, or 53% of r²SCAN+rVV10's value."}, "held_by": "no bond or hydrogen bond, going by distances", "shortest_distances_Å": {"its O to an inhibitor's H": 2.46}, "height_of_its_Ru_above_the_undisturbed_layer's_highest_heavy_atom_Å": 1.9, "bader_charge_of_the_bound_molecule_e": -0.03, "notes": ["optB88-vdW's values are less sure, since the program warned of the bound precursor (density in vacuum).", "rev-vdW-DF2's values are less sure, since the program warned of the bound precursor (density in vacuum)."], "notes_on_the_results": {"doubts": ["The whole precursor binds more strongly once it has entered between the inhibitors, which is listed as a reaction.", "The program warned of the electronic state or energy of the bound precursor (density in vacuum)."]}}, "reactions": [{"sort": "scission of its Ru–CO bond", "equation": "Ru(tmm)(CO)₃ → Ru(tmm)(CO)₂* + CO*", "outcome": "Its products didn't keep their bonds as DFT relaxed them."}, {"sort": "scission of one of its C–H bonds", "equation": "Ru(tmm)(CO)₃ → C₇H₅O₃Ru* + H*, by C–H scission"}, {"sort": "the whole precursor's entry between the inhibitors, to bind there", "equation": "Ru(tmm)(CO)₃ → Ru(tmm)(CO)₃*, between the inhibitors"}], "not_searched": ["No attack on the inhibitor was searched, since none of the usual sorts suits it and this precursor."], "rates": {"celsius": [150, 250, 350], "gas_pressure_Pa": 10, "log10_collisions_with_a_site_per_second": [4.2, 4.2, 4.1], "the_whole_molecule": {"vibrations": "estimated", "entropy_of_adsorption_J_per_mol_K_at_250_C_and_1_bar": -184, "desorption": {"log10_rate_constant_per_second": {"r²SCAN+rVV10": ["at once", "at once", "at once"], "rev-vdW-DF2": ["at once", "at once", "at once"], "optB88-vdW": ["at once", "at once", "at once"]}}, "log10_share_of_sites_taken_if_it_did_not_react": {"r²SCAN+rVV10": [-10.7, -11.2, -11.6], "rev-vdW-DF2": [-11.9, -12.3, -12.5], "optB88-vdW": [-9.8, -10.5, -11.0], "spread": [2.1, 1.8, 1.5]}}, "reactions": [{"equation": "Ru(tmm)(CO)₃ → C₇H₅O₃Ru* + H*, by C–H scission"}, {"equation": "Ru(tmm)(CO)₃ → Ru(tmm)(CO)₃*, between the inhibitors"}]}}, "on_the_layer_with_one_molecule_missing": {"the_layer_alone": {"room_above_the_roomiest_site_Å": 4.4, "work_function_eV": 3.23, "dipole_e_Å": 1.4}, "binding": {"doubts": ["Some of these results are doubtful; see the notes after them."], "value": {"quantity": "adsorption energy of the whole precursor, which is negative where it binds", "eV": {"r²SCAN+rVV10": -5.61, "optB88-vdW": -4.88, "rev-vdW-DF2": -5.05}, "agreement": "The slab's 3 methods with dispersion agree on the sign, and span 0.73 eV, or 13% of r²SCAN+rVV10's value."}, "held_by": "bonding of its C to the face's Mo, bonding of its O to the face's Mo, bonding of its Ru to the face's Mo and bonding of its H to the face's Mo", "shortest_distances_Å": {"its O to the face's Mo": 2.1, "its C to the face's Mo": 2.14}, "height_of_its_Ru_above_the_undisturbed_layer's_highest_heavy_atom_Å": -2.4, "bader_charge_of_the_bound_molecule_e": -3.17, "notes_on_the_results": {"doubts": ["It counts as whole here, but has taken so much charge from the surface that it has all but reacted."]}}, "reactions": [{"sort": "scission of its Ru–CO bond", "equation": "Ru(tmm)(CO)₃ → Ru(tmm)(CO)₂* + CO*"}], "not_searched": ["No further reaction was searched, since in the learned potential the precursor reacts freely with the face itself."], "note_on_the_rates": "The bound precursor hardly leaves at these temperatures, so its metal is taken up however slowly it then reacts.", "rates": {"celsius": [150, 250, 350], "gas_pressure_Pa": 10, "log10_collisions_with_a_site_per_second": [4.2, 4.2, 4.1], "the_whole_molecule": {"vibrations": "estimated", "entropy_of_adsorption_J_per_mol_K_at_250_C_and_1_bar": -222, "desorption": {"log10_prefactor_per_second_at_250_C": 19.6, "arrhenius_activation_energy_eV_at_250_C": {"r²SCAN+rVV10": 5.62, "rev-vdW-DF2": 5.06, "optB88-vdW": 4.89}, "log10_rate_constant_per_second": {"r²SCAN+rVV10": [-47.4, -34.6, -25.9], "rev-vdW-DF2": [-40.7, -29.1, -21.3], "optB88-vdW": [-38.7, -27.5, -20.0], "spread": [8.7, 7.1, 5.9]}}, "log10_share_of_sites_taken_if_it_did_not_react": {"r²SCAN+rVV10": [0.0, 0.0, 0.0], "rev-vdW-DF2": [0.0, 0.0, 0.0], "optB88-vdW": [0.0, 0.0, 0.0], "spread": [0.0, 0.0, 0.0]}}, "reactions": [{"equation": "Ru(tmm)(CO)₃ → Ru(tmm)(CO)₂* + CO*"}]}}, "run_times": ["annealing of the layer with the learned potential PET-MAD and D3(BJ), 2 runs (130 to 151 atoms): 316 to 1,218 s each on 16 vCPUs (AMD EPYC, Intel Xeon).", "search for the precursor's poses on the layer with the learned potential PET-MAD and D3(BJ), 2 runs (147 to 168 atoms): 601 to 644 s each on 16 vCPUs (Intel Xeon).", "search for the precursor's reaction in the layer with the learned potential PET-MAD and D3(BJ), 3 runs (147 to 168 atoms): 2,434 to 4,539 s each on 16 vCPUs (AMD EPYC, Intel Xeon).", "r²SCAN+rVV10 relaxation of a molecule in the DFT code, with the learned potential PET-MAD choosing the steps (17 atoms): 42 s on 8 vCPUs (AMD EPYC).", "r²SCAN+rVV10 single point of a molecule in the DFT code, with a search for lower electronic states (17 atoms): 45 s on 8 vCPUs (AMD EPYC).", "r²SCAN+rVV10 relaxation, with the learned potential PET-MAD choosing the steps, 14 runs (130 to 168 atoms): 107 to 1,479 s each on 16 vCPUs (AMD EPYC, Intel Xeon).", "anneals by molecular dynamics, and relaxations with a learned potential, and not DFT, 5 runs (147 to 168 atoms): 68 to 236 s each on one shared H100.", "r²SCAN+rVV10 single point, with a search for lower electronic states, 11 runs (130 to 168 atoms): 950 to 4,206 s each on 16 vCPUs (AMD EPYC, Intel Xeon).", "r²SCAN+rVV10 held relaxation, with the learned potential PET-MAD choosing the steps, 2 runs (168 atoms): 460 to 673 s each on 16 vCPUs (AMD EPYC, Intel Xeon).", "r²SCAN+rVV10 search for a saddle in the DFT code, with the learned potential PET-MAD choosing the steps, 4 runs (147 to 168 atoms): 515 to 6,021 s each on 16 vCPUs (AMD EPYC, Intel Xeon).", "rev-vdW-DF2 single point, with a search for lower electronic states, 10 runs (130 to 168 atoms): 636 to 3,022 s each on 16 vCPUs (AMD EPYC, Intel Xeon).", "optB88-vdW single point, with a search for lower electronic states, 11 runs (130 to 168 atoms): 570 to 2,959 s each on 16 vCPUs (AMD EPYC, Intel Xeon).", "rev-vdW-DF2 single point of a molecule in the DFT code, with a search for lower electronic states (17 atoms): 36 s on 8 vCPUs (AMD EPYC).", "optB88-vdW single point of a molecule in the DFT code, with a search for lower electronic states (17 atoms): 38 s on 8 vCPUs (AMD EPYC).", "a run of the DFT code that needed more memory (168 atoms): 654 s on 16 vCPUs (AMD EPYC).", "rev-vdW-DF2 single point, with a search for lower electronic states (168 atoms): 355 s on 32 vCPUs (AMD EPYC)."]}